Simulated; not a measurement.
{"formula": "Sr2NiCuSb2", "space_group": "P-6m2", "property": "plasma frequency and Fermi velocity", "method": {"name": "r²SCAN+rVV10", "program": "The DFT code and BoltzTraP2 26.3.1", "known_error": "In our tests on 28 metals, its plasma frequencies missed the measured ones by 13% in the median and were mostly too high, most of all in the magnets Fe and FeSn, at 1.7 and 2.6 times the measured."}, "notes": ["BoltzTraP2 interpolated the bands from 728 irreducible k-points. The sums over the Fermi surface are at 300 K, without spin–orbit coupling. The plasma frequency is Drude's, unscreened. All electrons are taken to have one mean free path λ, which isn't calculated. Correlations that make electrons heavier are left out."], "values": {"plasma_frequency_eV": 3.05, "rms_fermi_velocity_1e5_m_per_s": 4.37, "resistivity_times_mean_free_path_1e-16_ohm_m2": 27.7, "lowest_plasma_frequency_eV": 0.6, "highest_plasma_frequency_eV": 3.72, "resistivity_times_mean_free_path_along_best_axis_1e-16_ohm_m2": 19.6, "resistivity_times_mean_free_path_along_worst_axis_1e-16_ohm_m2": 165}, "structure": {"cell": {"a": 4.389, "c": 9.119}, "sites": [["Sr", "2g", 0, 0, 0.2468], ["Ni", "1c", "1/3", "2/3", 0], ["Cu", "1f", "2/3", "1/3", 0.5], ["Sb", "1d", "1/3", "2/3", 0.5], ["Sb", "1e", "2/3", "1/3", 0]], "relaxed_in": "r²SCAN+rVV10", "starting_structure": "a calculated one from the Open Quantum Materials Database"}, "ground_state": {"method": "r²SCAN+rVV10", "program": "dft", "energy_above_hull_meV_per_atom": 40, "magnetic_order": "none"}, "notes_on_the_results": {"notes": ["The plasma frequency is 3.72 eV in the ab plane and 0.60 along c, with a root mean square of 3.05. On their own k-mesh, these sums have 0.47 states per eV and atom at the Fermi level.", "The resistivity times λ is 19.6 × 10⁻¹⁶ Ω m² in the ab plane and 165 along c, with a harmonic mean of 27.7."]}, "run_times": {"this_property": ["r²SCAN+rVV10 single point with band energies, 2 runs (6 atoms, 405 k-points): 14 s (bands at 48 k-points) and 22 s (bands at 135 k-points) on 4 vCPUs (AMD EPYC).", "r²SCAN+rVV10 single point with band energies, 5 runs (6 atoms, 405 k-points): from 10 s (bands at 288 k-points) to 20 s (bands at 728 k-points) on 16 vCPUs (AMD EPYC), summing to 70 s.", "BoltzTraP2, band interpolation and Boltzmann transport, 4 runs (6 atoms, 4 bands): from 4 s (48 irreducible k-points) to 6 s (728 irreducible k-points) on 4 vCPUs (Intel Xeon), summing to 19 s.", "Together these used 22 vCPU-minutes."]}}